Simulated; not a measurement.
{"formula": "ScPdSb", "space_group": "F-43m", "property": "large polarons", "method": {"name": "r²SCAN, by Fröhlich's model and Feynman's solution of it, from the band masses, the Born charges and the vibrations at Γ", "program": "dft", "known_error": "In our tests on six simple semiconductors and halides, the electrons' coupling lay within 20% of the value that follows from measurements in five (listed by Devreese, arXiv:cond-mat/0004497) and was half of it in CuCl (whose measured phonon we took from memory), and holes, edges of d or f bands and compounds of Pb, Bi or Po weren't tested."}, "notes": ["Spin–orbit coupling is left out. Where the edge is made of the p, d or f levels of Sb, it can change a mass severalfold, and the other values change with the mass.", "Masses are in electron masses, at the polar phonons' energy from each band edge, and α is the Fröhlich coupling. The model leaves out short-range forces, which can trap a carrier whatever its α."], "caution": "Some of these results are doubtful; see the notes after them.", "structure": {"cell": {"a": 6.342}, "sites": [["Sc", "4a", 0, 0, 0], ["Pd", "4c", 0.25, 0.25, 0.25], ["Sb", "4b", 0.5, 0.5, 0.5]], "relaxed_in": "r²SCAN", "starting_structure": "a calculated one from the Materials Project"}, "values": {"electron_frohlich_coupling": 0.222, "electron_polaron_binding_meV": 6.1, "electron_polaron_mass_m_e": 0.87, "hole_frohlich_coupling": 0.14, "hole_polaron_binding_meV": 3.8, "hole_polaron_mass_m_e": 0.39, "mean_longitudinal_polar_phonon_meV": 28}, "ground_state": {"method": "r²SCAN", "program": "dft", "energy_above_hull_meV_per_atom": 0, "magnetic_order": "none"}, "notes_on_the_results": {"notes": ["ε∞ is 16.21 and ε₀ is 19.4, and 1/ε∞ − 1/ε₀, as a mean over directions, is 0.0100. The longitudinal polar modes that screen most lie between 21 and 28 meV.", "Electrons, at X: the conductivity mass is 0.83, and α uses ⟨√m⟩² = 0.98. Summed over the polar modes, α is 0.22, and with a mean phonon of 28 meV the length √(ħ/2mω) is 11.9 Å. The polaron is bound by 6.1 meV, and its mass is 0.87. With the band's anisotropy, the coupling is taken to add to the polaron's mass as α = 0.27 would in a round band. By direction and band, the masses run from about 0.56 to 4.5 or more, so one mass stands for them only roughly.", "Holes, at Γ: the conductivity mass is 0.38, and α uses ⟨√m⟩² = 0.39, over 3 bands. Summed over the polar modes, α is 0.14, and with a mean phonon of 28 meV the length √(ħ/2mω) is 18.9 Å. The polaron is bound by 3.8 meV, and its mass is 0.39. By direction and band, the masses run from about 0.13 to 1.5 or more, so one mass stands for them only roughly.", "With so narrow a calculated gap, ε∞ and a light band's mass can be far off, and the polarons' values with them.", "The remaining notes are on the crystal's structure and ground state.", "Without spin–orbit coupling, a narrow gap in r²SCAN of a compound of Sb, Te, Hg or Tl can be too wide as well as too narrow."]}, "run_times": {"this_property": ["r²SCAN DFPT Γ-point phonons, permittivity and Born charges with their ground state (3 atoms, 7×7×7 k-mesh, 7×7×7 k-mesh for the density and further k-points of its own for the field's response): 25 s on 4 vCPUs (AMD EPYC).", "r²SCAN single point with band energies, 2 runs (3 atoms, 7×7×7 k-mesh): 6 s (bands at 56 k-points) and 6 s (bands at 49 k-points) on 4 vCPUs (AMD EPYC).", "Together these used 2.5 vCPU-minutes."]}}